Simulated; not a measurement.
{"formula": "Zr0.625Mn0.375O2", "space_group": "P2_1/c", "property": "random alloy", "of": {"alloy": "Zr1-xMnxO2", "x": 0.375}, "method": {"name": "r²SCAN on a special quasirandom cell of 48 atoms, at 0 K and without the entropy of mixing; the gap is HSE06's without spin–orbit coupling, from that cell's highest filled level to its lowest empty one", "program": "The DFT code, and icet 4.0 for the arrangement", "known_error": "In our tests on 44 magnetic insulators of 3d metals, HSE06 missed the measured gap, mostly an edge of absorption, by 0.7 eV on average, and was usually too wide."}, "notes": ["The gap is that of one small arrangement, whose outermost levels may lie on a few atoms, so it can differ in a larger cell.", "Without a U, r²SCAN's gap in a compound with moments on an open d shell can be several times too narrow, or missing.", "r²SCAN can choose the wrong magnetic order for an end member, or give one to a crystal that really has none.", "The distances are means over each shared site's 6 nearest atoms in the structure that is given, and leave out any bond that the cell has formed since."], "caution": "Some of these results are doubtful; see the notes after them.", "values": {"band_gap_eV": 2.52, "mixing_energy_meV_per_atom": 76.1, "interaction_parameter_eV_per_shared_site": 0.974, "formation_energy_eV_per_atom": -3.01, "net_spin_moment_μB_per_atom": 0.0, "mean_sizes_of_spin_moments_in_atomic_spheres_μB": {"Mn": 2.45}, "density_g_per_cm3": 5.61, "volume_Å3_per_atom": 10.82, "volume_above_vegards_law_percent": 0.7, "mean_lengths_of_the_given_structures_bonds_Å": {"Zr–O": 2.12, "Mn–O": 1.92}}, "structure": {"cell": {"a": 5.072, "b": 4.761, "c": 5.379, "beta": 91.07}, "sites": [[{"Zr": 0.625, "Mn": 0.375}, "4e", 0.2475, 0.0055, 0.3111], ["O", "4e", 0.0634, 0.7649, 0.5893], ["O", "4e", 0.4357, 0.2288, 0.5983]], "relaxed_in": "r²SCAN", "starting_structure": "one between the relaxed ZrO2 and MnO2, both begun in the structure of ZrO2, which is a measured one from the Crystallography Open Database"}, "ground_state": {"method": "r²SCAN", "program": "dft", "energy_above_hull_meV_per_atom": 82}, "notes_on_the_results": {"notes": ["The cell didn't keep the structure that is given, since its atoms lie 0.29 Å (rms) from their sites, so its values are those of a distorted form.", "MnO2 relaxes far from this structure, into space group Pbcn, and the mixing energy and Vegard's law are taken from that form.", "Among measured and predicted phases the hull is of ZrO2 (P2_1/c) and MnO2 (P4_2/mnm), and lies 6 meV per atom below those end members.", "The cell's spins were started in the antiferromagnetic order that was found for MnO2. No other start was tried, so a lower state may exist, and a real alloy's spins may be disordered. The mixing energy is taken from each end member's own lowest state, which for ZrO2 has no moments.", "The search for the arrangement kept half of the Mn atoms on the sites of each direction of spin, as a random alloy has them on average. The cell is partly ordered, since its pairs' correlations miss a random alloy's by up to 0.56, so its mixing energy may differ from a random alloy's.", "The structure is the supercell's average, in ZrO2's symmetry, and the atoms lie up to 0.43 Å from its sites. A learned potential took the relaxation's first steps, and DFT finished it.", "The formation energy is relative to ω-Zr (lower in r²SCAN than its usual form), antiferromagnetic δ-Mn (lower in r²SCAN than its usual form) and O₂ molecules."]}, "run_times": {"this_property": ["r²SCAN single point, 2 runs (12 atoms): 11 s (72 k-points, spin-polarised) and 20 s (280 k-points) on 4 vCPUs (Intel Xeon).", "r²SCAN single point (48 atoms, 96 k-points, spin-polarised): 7.2 min on 16 vCPUs (Intel Xeon).", "r²SCAN relaxation (12 atoms, 72 k-points, 5 steps): 11 s on 4 vCPUs (Intel Xeon).", "r²SCAN relaxation (48 atoms, 48 k-points, spin-polarised, 6 steps): 4.8 min on 16 vCPUs (Intel Xeon).", "r²SCAN single point with band energies, 4 runs: from 6 s (12 atoms, 72 k-points, bands at 148 k-points) to 11 min (48 atoms, 96 k-points, bands at 52 k-points, spin-polarised) on 16 vCPUs (Intel Xeon), summing to 24 min.", "r²SCAN single point with band energies, 2 runs (12 atoms, 72 k-points): 5 s (bands at 31 k-points) and 10 s (bands at 10 k-points) on 4 vCPUs (Intel Xeon).", "The learned potential PET-OMat, first guess at the structure, which DFT may not use (12 atoms): 11 s on 4 vCPUs (AMD EPYC).", "r²SCAN single point, 19 runs: from 6 s (12 atoms, 120 k-points, light settings) to 21 s (24 atoms, 64 k-points, spin-polarised, light settings) on 4 vCPUs (AMD EPYC), summing to 4.3 min.", "r²SCAN single point, 13 runs (spin-polarised): from 6 s (24 atoms, 54 k-points, light settings) to 16 s (24 atoms, 196 k-points) on 16 vCPUs (AMD EPYC), summing to 1.9 min.", "r²SCAN relaxation, 10 runs (spin-polarised): from 7 s (12 atoms, 90 k-points, 2 steps) to 22 s (24 atoms, 48 k-points, 4 steps) on 16 vCPUs (AMD EPYC), summing to 2.4 min.", "r²SCAN single point with band energies, 6 runs (12 atoms, 392 k-points, spin-polarised): from 8 s (bands at 10 k-points) to 19 s (bands at 331 k-points) on 16 vCPUs (AMD EPYC), summing to 72 s.", "The learned potential PET-OMat, relaxations of the shaken end members, with the choice of their supercell (48 atoms): 29 s on 4 vCPUs (AMD EPYC).", "icet and the learned potential PET-OMat, search for a special quasirandom structure, and its relaxation to start DFT from, 2 runs (48 atoms): 47 to 52 s each on 4 vCPUs (AMD EPYC).", "HSE06 single point with band energies (48 atoms, 3×3×3 k-mesh, bands at 2 k-points, spin-polarised): 5.9 min on 32 vCPUs (Intel Xeon).", "Together these used 15 vCPU-hours.", "Its runs, timed or not, include those on its pure end members."]}}